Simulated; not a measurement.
{"formula": "NaLa2InSe4", "space_group": "P2/m", "property": "band gap", "method": {"name": "HSE06, without phonons or spin–orbit coupling, but for the values that name the coupling", "program": "dft", "known_error": "In our tests on 150 semiconductors to which it gave 1 to 4 eV, HSE06 missed the measured gap by 0.3 eV on average, and was up to about 1 eV too narrow in ionic ones."}, "notes": ["Coordinates of k are in the reciprocal axes of the conventional cell."], "structure": {"cell": {"a": 7.569, "b": 4.365, "c": 7.691, "beta": 109.26}, "sites": [["Na", "1a", 0, 0, 0], ["La", "1f", 0, 0.5, 0.5], ["La", "1g", 0.5, 0, 0.5], ["In", "1e", 0.5, 0.5, 0], ["Se", "2m", 0.2404, 0, 0.7255], ["Se", "2n", 0.2541, 0.5, 0.2698]], "relaxed_in": "r²SCAN+rVV10", "starting_structure": "a calculated one from the Alexandria database"}, "values": {"band_gap_eV": 1.15, "gap_type": "indirect", "valence_top_at": "zone-boundary point k = (0, 0, 0.5)", "conduction_bottom_at": "zone-boundary point k = (0.5, 0.5, −0.5)", "least_direct_gap_eV": 1.58, "least_direct_gap_at": "zone-boundary point k = (0, 0, 0.5)", "band_gap_with_spin_orbit_eV": 1.14}, "ground_state": {"method": "r²SCAN+rVV10", "program": "dft", "energy_above_hull_meV_per_atom": 77, "band_gap_eV": 0.9, "magnetic_order": "none"}, "notes_on_the_results": {"notes": ["The gap with spin–orbit coupling is HSE06's, less the 0.01 eV that the coupling takes from the gap in r²SCAN on this structure."]}, "run_times": {"this_property": ["HSE06 single point with band energies (8 atoms, 54 k-points, bands at 6 k-points): 43 s on 16 vCPUs (Intel Xeon).", "r²SCAN single point, 2 runs (8 atoms): 9 s (48 k-points) and 19 s (144 k-points) on 4 vCPUs (Intel Xeon).", "r²SCAN single point with band energies (8 atoms, 48 k-points, bands at 109 k-points): 12 s on 16 vCPUs (Intel Xeon).", "r²SCAN single point with band energies (8 atoms, 48 k-points, bands at 46 k-points): 23 s on 4 vCPUs (Intel Xeon).", "r²SCAN+SOC single point with band energies (8 atoms, 48 k-points, with a search for the band edges over many further k-points): 16 s on 16 vCPUs (Intel Xeon).", "Together these used 22 vCPU-minutes.", "Of these, the runs added for a study of the band edges with spin–orbit coupling (methods run: r²SCAN, r²SCAN+SOC) used 11 vCPU-minutes.", "A calculation may also rest on runs that weren't added for it."]}}